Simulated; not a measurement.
{"formula": "In5Al", "space_group": "Cm", "property": "electric field gradients and quadrupole couplings", "method": {"name": "r²SCAN", "program": "dft", "known_error": "In our tests on 74 crystals, 83 quadrupole couplings of various elements lay typically 10% from the measured ones, and within 25% four times in five, though small ones can be far off."}, "notes": ["The gradients are for atoms at rest. Vzz is the tensor's principal value of largest size. A coupling is the size of eQVzz/h, for the isotope's tabulated quadrupole moment Q (Stone, IAEA, INDC(NDS)-0833, 2021). A site's number counts its element's sites in the structure's order.", "Spin–orbit coupling is left out, which can move the gradients at and beside In. In our tests it moved some heavy elements' by next to nothing, and Bi's in Bi₂Se₃ by over half."], "caution": "The crystal's structure or ground state is in some doubt; see the notes after the results.", "structure": {"cell": {"a": 11.363, "b": 3.142, "c": 8.671, "beta": 102.64}, "sites": [["In", "2a", 0, 0, 0], ["In", "2a", 0.0665, -0.5, 0.3554], ["In", "2a", 0.2715, 0, 0.0766], ["In", "2a", 0.4369, 0, 0.6624], ["In", "2a", 0.7094, 0, 0.7296], ["Al", "2a", 0.8296, 0, 0.3748]], "relaxed_in": "r²SCAN", "starting_structure": "a calculated one from the Alexandria database"}, "values": {"sites": {"In1": {"Vzz_1e21_V_per_m2": 5.45, "asymmetry": 0.23, "isotope": "115In", "quadrupole_coupling_size_MHz": 102, "highest_NQR_line_MHz": 16.9}, "In2": {"Vzz_1e21_V_per_m2": 8.33, "asymmetry": 0.43, "isotope": "115In", "quadrupole_coupling_size_MHz": 155, "highest_NQR_line_MHz": 25.5}, "In3": {"Vzz_1e21_V_per_m2": -3.12, "asymmetry": 0.75, "isotope": "115In", "quadrupole_coupling_size_MHz": 58.2, "highest_NQR_line_MHz": 9.24}, "In4": {"Vzz_1e21_V_per_m2": -4.51, "asymmetry": 0.13, "isotope": "115In", "quadrupole_coupling_size_MHz": 84.2, "highest_NQR_line_MHz": 14.0}, "In5": {"Vzz_1e21_V_per_m2": 6.94, "asymmetry": 0.04, "isotope": "115In", "quadrupole_coupling_size_MHz": 130, "highest_NQR_line_MHz": 21.6}, "Al": {"Vzz_1e21_V_per_m2": -0.75, "asymmetry": 0.12, "Vzz_axis": "at 55° to its shortest bond (to In)", "isotope": "27Al", "quadrupole_coupling_size_MHz": 2.67, "highest_NQR_line_MHz": 0.8}}}, "ground_state": {"method": "r²SCAN", "program": "dft", "energy_above_hull_meV_per_atom": 69, "magnetic_order": "none"}, "notes_on_the_results": {"notes": ["By Löwdin's projections, Al's p orbital along the axis of Vzz holds 0.66 electrons, and the two across it 0.62 each on average. These counts move charge from anions to cations, so they compare only between sites with like neighbours, and to about 0.03 electron. In our tests an imbalance of under 0.2 electron followed the gradient poorly.", "At In1, In2, In3, In4 and In5, a coarser mesh of k-points may change the gradient by up to a quarter, or by 0.04 × 10²¹ V/m² where it is small.", "The remaining notes are on the crystal's structure and ground state.", "The crystal's relaxation moved far from the starting structure."]}, "run_times": {"this_property": ["r²SCAN single point with electric field gradients, 2 runs (6 atoms): 29 s (1,440 k-points) and 98 s (2,880 k-points) on 16 vCPUs (Intel Xeon).", "r²SCAN single point (6 atoms, 750 k-points): 28 s on 16 vCPUs (Intel Xeon).", "Together these used 41 vCPU-minutes."]}}